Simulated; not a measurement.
{"formula": "Au6Sn2Bi", "space_group": "C2/c", "property": "plasma frequency and Fermi velocity", "method": {"name": "r²SCAN", "program": "The DFT code and BoltzTraP2 26.3.1", "known_error": "In our tests on 28 metals, its plasma frequencies missed the measured ones by 13% in the median and were mostly too high, most of all in the magnets Fe and FeSn, at 1.7 and 2.6 times the measured."}, "notes": ["The sums over the Fermi surface are at 300 K, without spin–orbit coupling. The plasma frequency is Drude's, unscreened. All electrons are taken to have one mean free path λ, which isn't calculated. Correlations that make electrons heavier are left out."], "caution": "Some of these results are doubtful; see the notes after them.", "values": {"plasma_frequency_eV": 3.92, "rms_fermi_velocity_1e5_m_per_s": 6.0, "resistivity_times_mean_free_path_1e-16_ohm_m2": 20.6, "lowest_plasma_frequency_eV": 3.68, "highest_plasma_frequency_eV": 4.27, "resistivity_times_mean_free_path_along_best_axis_1e-16_ohm_m2": 18.1, "resistivity_times_mean_free_path_along_worst_axis_1e-16_ohm_m2": 22.8}, "structure": {"cell": {"a": 11.645, "b": 9.378, "c": 7.883, "beta": 112.79}, "sites": [["Au", "8f", 0.0787, 0.0929, 0.4372], ["Au", "8f", 0.0981, 0.3339, 0.6656], ["Au", "8f", 0.1405, 0.212, 0.0335], ["Sn", "8f", 0.2294, 0.0422, 0.7963], ["Bi", "4e", 0, 0.3863, 0.25]], "relaxed_in": "r²SCAN", "starting_structure": "a calculated one from the Alexandria database"}, "ground_state": {"method": "r²SCAN", "program": "dft", "energy_above_hull_meV_per_atom": 62, "magnetic_order": "none"}, "notes_on_the_results": {"notes": ["The plasma frequency is 4.27 eV at 10° from the normal to the ab plane, 3.80 along b and 3.68 at 10° from a, with a root mean square of 3.92. On their own k-mesh, these sums have 0.36 states per eV and atom at the Fermi level.", "The resistivity times λ is 18.1 × 10⁻¹⁶ Ω m² at 15° from the normal to the ab plane, 21.4 along b and 22.8 at 15° from a, with a harmonic mean of 20.6.", "A check of the slopes at some points suggests that the interpolation makes the plasma frequency about 3% too low."]}, "run_times": {"this_property": ["r²SCAN single point with band energies, 26 runs (18 atoms, 120 k-points): from 23 s (bands at 59 k-points) to 3.9 min (bands at 736 k-points) on 16 vCPUs (Intel Xeon), summing to 58 min.", "BoltzTraP2, band interpolation and Boltzmann transport, 5 runs (18 atoms): from 3 s (7 bands, 59 irreducible k-points) to 61 s (8 bands, 2,973 irreducible k-points) on 4 vCPUs (AMD EPYC), summing to 84 s.", "BoltzTraP2, band interpolation and Boltzmann transport (18 atoms, 8 bands, 8,838 irreducible k-points): 2.8 min on 32 vCPUs (AMD EPYC).", "Together these used 17 vCPU-hours."]}}